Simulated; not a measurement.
{"material": "WIr₃ on ZnO(10-10)", "family": "contacts to zinc oxide and gallium oxide", "design": {"semiconductor": "ZnO", "face": "(10-10)", "contact": "WIr3"}, "name": "WIr₃ on ZnO(10-10)", "semiconductor": "ZnO", "semiconductor_face": "(10-10)", "contact": "WIr3", "contact_structure": "relaxed from COD 1538094", "contact_space_group": "P6_3/mmc", "spin": "none, so any magnetic order is left out", "terminating_element": null, "segregated_element": null, "method": "Periodic cells of alternating semiconductor and contact, each with two interfaces and its own orientation of the contact, which takes the strain. The learned potential PET-MAD chose each cell's endings and arrangement. Our DFT code then relaxed all but the semiconductor's middle in r²SCAN (PAW, 480 eV). A barrier joins r²SCAN's Fermi level to the bulk's HSE06 band edges through the electrostatic potential in that middle, with spin–orbit coupling in the valence edge. It and the interface energy are means of the cell's two interfaces. The interface energy is against the bulk semiconductor and the strained contact, whose strain energy is the learned potential's, at the chemical potentials given, which are in the middle of any range that is left free, and against the pure element for any added atoms. That with no reservoir has each cell at the potentials that favour it least, of those that the two crystals allow. A relaxation has settled once its forces are under 0.12 eV/Å and the next step promises under 0.03 eV, or once they are under 0.35 eV/Å and two steps have gained under 0.03 eV.", "check_against_measurements": {"summary": "This method failed its comparison with measurements on such contacts. Against published electron barriers of 28 contacts on ZnO and β-Ga₂O₃, it was 0.57 eV off (root mean square), and 0.28 eV too low on average. The difference between two contacts was 0.75 eV off, which is worse than the 0.25 eV of predicting none, as it makes barriers vary with the metal far more than measured ones do. Compounds and interface energies are unchecked. That comparison came before the search was made to favour stoichiometric faces, and a rerun of most of its cases was still worse than predicting none. The calculated gaps of ZnO and β-Ga₂O₃ are only 2.50 and 4.19 eV, against a measured 3.35 (as quoted in Allen's thesis, University of Canterbury, 2008) and 4.88 (as quoted by Mock et al., Physical Review B 96, 245205, 2017), so hole barriers are probably too low. So these values are this method's, and aren't known to be a real contact's.", "properties": {}}, "notes": ["every interface is clean and at 0 K; the search lets the outer 3 to 4 Å of each crystal mix, which for a reactive metal can take up most or all of the contact, as that may be only 11 Å thick", "the search is short and can miss the lowest arrangement, and the barriers have no image lowering or band bending", "the k-mesh is shifted to leave out the zone's centre, so states at a band's very edge aren't sampled; a negative barrier means that the Fermi level lies in the band, and its size is rough", "VASP supplied the band edges' small steps from the k-mesh to the true extrema, and the spin–orbit shift", "in choosing the cells, any more or less O than a stoichiometric face has was priced at whichever end of the semiconductor's range of chemical potentials favours it least"], "caution": "Some of these results are doubtful; see the notes after them.", "electron_barrier_eV": -0.06, "hole_barrier_eV": 2.56, "hse06_band_gap_eV": 2.5, "interface_energy_J_per_m2": 2.11, "interface_energy_with_no_reservoir_J_per_m2": 2.18, "values_are": "means over the cells", "cells_without_a_result": 0, "barrier_standard_error_eV": 0.16, "barrier_standard_error_is": "from the 0.27 eV by which such a contact's cells usually scatter", "chemical_potentials_against_the_elements_eV": {"Zn": -1.64, "O": -1.64, "W": -0.73, "Ir": -0.24}, "cells": [{"contact_face": "(10-10)", "contact_strains_percent": [-1.8, -5.1], "area_angstrom2": 67.7, "formula": "Ir54O64W18Zn64", "electron_barrier_eV": -0.13, "hole_barrier_eV": 2.63, "interface_energy_J_per_m2": 1.73, "rough_electron_barriers_at_the_semiconductors_upper_and_lower_faces_from_the_field_in_its_middle_eV": [-0.26, 0.0], "k_mesh": [6, 2, 1], "largest_force_eV_per_angstrom": 0.042, "relaxation_settled": true, "thickest_mixed_layer_angstrom": 0.0, "contact_atoms": 72, "contact_atoms_over_3.6_angstrom_from_the_semiconductors": 50, "structure_from_the_learned_potential": {"lattice_angstrom": [[0.0, 5.226, 0.0], [-12.955, 0.0, 0.0], [0.545, -2.563, 38.302]], "species": ["Ir", "Ir", "Ir", "W", "W", "W", "Ir", "Ir", "Ir", "Ir", "Ir", "Ir", "Ir", "Ir", "Ir", "Ir", "Ir", "Ir", "Ir", "Ir", "Ir", "W", "W", "W", "Zn", "Zn", "O", "O", "O", "O", "Zn", "Zn", "O", "O", "Zn", "Zn", "Zn", "Zn", "O", "O", "Zn", "O", "O", "O", "O", "Zn", "Zn", "Zn", "O", "Zn", "O", "O", "Zn", "Zn", "Zn", "O", "O", "O", "O", "O", "Zn", "Zn", "Zn", "Zn", "Zn", "O", "Zn", "O", "Zn", "O", "Zn", "O", "Zn", "O", "Zn", "O", "Zn", "O", "Zn", "O", "Zn", "O", "Zn", "O", "Zn", "O", "Zn", "O", "Zn", "O", "Zn", "O", "Zn", "O", "Zn", "O", "Zn", "O", "Zn", "O", "Zn", "O", "Zn", "O", "Zn", "O", "Zn", "O", "Zn", "O", "Zn", "O", "Zn", "O", "Zn", "O", "Zn", "O", "Zn", "O", "Zn", "O", "Zn", "O", "Zn", "O", "Zn", "O", "Zn", "Zn", "Zn", "O", "O", "O", "O", "Zn", "O", "O", "Zn", "Zn", "Zn", "Zn", "O", "O", "Zn", "Zn", "O", "O", "O", "O", "Zn", "Zn", "W", "W", "W", "Ir", "Ir", "Ir", "Ir", "Ir", "Ir", "Ir", "Ir", "Ir", "Ir", "Ir", "Ir", "Ir", "Ir", "Ir", "W", "W", "W", "Ir", "Ir", "Ir", "Ir", "Ir", "Ir", "W", "W", "W", "Ir", "Ir", "Ir", "Ir", "Ir", "Ir", "Ir", "Ir", "Ir", "Ir", "Ir", "Ir", "W", "W", "W", "Ir", "Ir", "Ir"], "cartesian_positions_angstrom": [[-9.716, 3.122, -17.34], [-1.072, 3.124, -17.332], [-5.406, 3.125, -17.333], [-5.398, 0.513, -17.251], [-1.08, 0.512, -17.246], [-9.717, 0.511, -17.232], [-3.238, 4.433, -16.521], [-3.239, 1.823, -16.519], [-7.563, 4.423, -16.521], [-11.868, 4.423, -16.519], [-11.869, 1.819, -16.512], [-7.563, 1.819, -16.513], [-1.086, 1.8, -14.908], [-5.389, 1.799, -14.91], [-5.399, 4.461, -14.895], [-1.076, 4.46, -14.893], [-9.714, 4.419, -14.841], [-9.714, 1.81, -14.835], [-7.496, 3.13, -14.141], [-11.933, 3.13, -14.141], [-3.239, 3.166, -14.129], [-11.796, 0.481, -13.799], [-7.644, 0.482, -13.797], [-3.25, 0.553, -13.336], [-5.206, 2.923, -12.461], [-1.279, 2.914, -12.458], [-4.565, 0.644, -12.07], [-1.927, 0.639, -12.075], [-11.642, 0.545, -11.978], [-7.802, 0.548, -11.976], [-11.375, 2.733, -11.892], [-8.054, 2.735, -11.891], [-4.93, 3.216, -10.49], [-1.551, 3.213, -10.49], [-1.636, 5.184, -10.265], [-4.849, 5.185, -10.26], [-11.371, 5.168, -10.111], [-8.067, 5.169, -10.109], [-11.313, 3.186, -10.092], [-8.124, 3.188, -10.092], [-3.241, 2.596, -9.562], [-3.241, 0.623, -9.359], [-6.426, 0.596, -9.301], [-0.057, 0.594, -9.304], [-9.719, 0.561, -9.294], [-0.102, 2.565, -9.315], [-6.38, 2.567, -9.314], [-9.718, 2.522, -9.162], [-3.24, 3.217, -7.643], [-3.24, 5.203, -7.492], [-0.034, 3.22, -7.48], [-6.445, 3.22, -7.479], [-0.034, 5.198, -7.412], [-6.447, 5.199, -7.411], [-9.718, 5.187, -7.371], [-9.717, 3.218, -7.368], [-8.078, 0.616, -6.535], [-11.358, 0.616, -6.535], [-1.652, 0.622, -6.536], [-4.828, 0.623, -6.536], [-1.682, 2.602, -6.563], [-4.796, 2.603, -6.563], [-8.049, 2.595, -6.503], [-11.385, 2.595, -6.503], [-4.854, -0.001, -4.652], [-4.851, 3.241, -4.706], [-1.624, -0.001, -4.653], [-1.626, 3.241, -4.706], [-11.338, 0.002, -4.642], [-11.34, 3.251, -4.665], [-8.095, 0.002, -4.641], [-8.092, 3.251, -4.665], [-6.478, 2.62, -3.74], [-6.478, 0.64, -3.74], [-3.239, 2.62, -3.74], [-3.239, 0.64, -3.74], [0.0, 2.62, -3.74], [0.0, 0.64, -3.74], [-9.716, 2.62, -3.74], [-9.716, 0.64, -3.74], [-3.239, 0.008, -1.87], [-3.239, 3.253, -1.87], [0.0, 0.008, -1.87], [0.0, 3.253, -1.87], [-9.716, 0.008, -1.87], [-9.716, 3.253, -1.87], [-6.478, 0.008, -1.87], [-6.478, 3.253, -1.87], [-4.858, 2.62, -0.935], [-4.858, 0.64, -0.935], [-1.619, 2.62, -0.935], [-1.619, 0.64, -0.935], [-11.336, 2.62, -0.935], [-11.336, 0.64, -0.935], [-8.097, 2.62, -0.935], [-8.097, 0.64, -0.935], [-1.619, 0.008, 0.935], [-1.619, 3.253, 0.935], [-11.336, 0.008, 0.935], [-11.336, 3.253, 0.935], [-8.097, 0.008, 0.935], [-8.097, 3.253, 0.935], [-4.858, 0.008, 0.935], [-4.858, 3.253, 0.935], [-3.239, 2.62, 1.87], [-3.239, 0.64, 1.87], [0.0, 2.62, 1.87], [0.0, 0.64, 1.87], [-9.716, 2.62, 1.87], [-9.716, 0.64, 1.87], [-6.478, 2.62, 1.87], [-6.478, 0.64, 1.87], [0.0, 0.008, 3.74], [0.0, 3.253, 3.74], [-9.716, 0.008, 3.74], [-9.716, 3.253, 3.74], [-6.478, 0.008, 3.74], [-6.478, 3.253, 3.74], [-3.239, 0.008, 3.74], [-3.239, 3.253, 3.74], [-1.629, 2.612, 4.631], [-1.626, 0.634, 4.687], [-11.336, 2.612, 4.612], [-11.336, 0.647, 4.626], [-8.087, 2.612, 4.63], [-8.091, 0.633, 4.688], [-4.858, 2.609, 4.669], [-4.858, 0.617, 4.788], [-11.335, 5.171, 6.422], [-1.725, 5.212, 6.524], [-7.992, 5.212, 6.526], [-4.856, 3.264, 6.537], [-1.673, 3.24, 6.515], [-8.04, 3.24, 6.514], [-11.334, 3.212, 6.525], [-4.857, 5.242, 6.714], [0.012, 0.616, 7.309], [-9.729, 0.616, 7.312], [-9.677, 2.596, 7.336], [-0.035, 2.597, 7.336], [-3.261, 2.608, 7.469], [-6.452, 2.606, 7.467], [-6.532, 0.634, 7.684], [-3.182, 0.635, 7.684], [-0.071, 0.166, 9.109], [-9.654, 0.166, 9.113], [-9.419, 3.208, 9.194], [-0.298, 3.203, 9.196], [-3.542, 3.289, 9.281], [-6.174, 3.286, 9.279], [-2.924, 0.323, 9.654], [-6.786, 0.322, 9.655], [-4.859, 3.198, 10.55], [-9.262, 3.137, 11.015], [-0.452, 3.139, 11.017], [-4.853, 0.593, 11.344], [-9.11, 0.563, 11.361], [-0.593, 0.565, 11.362], [-11.329, 4.468, 12.05], [-11.331, 1.852, 12.062], [-2.692, 1.893, 12.114], [-7.015, 1.893, 12.114], [-2.698, 4.456, 12.12], [-7.003, 4.455, 12.118], [-9.177, 4.476, 13.725], [-0.529, 4.477, 13.727], [-4.853, 4.482, 13.727], [-0.527, 1.858, 13.738], [-9.178, 1.857, 13.737], [-4.852, 1.867, 13.733], [-11.332, 3.17, 14.454], [-2.697, 3.171, 14.469], [-7.011, 3.17, 14.464], [-7.02, 0.557, 14.544], [-2.686, 0.558, 14.545], [-11.331, 0.555, 14.556], [-4.853, 3.175, 16.139], [-9.173, 3.173, 16.144], [-0.534, 3.174, 16.146], [-4.853, 0.562, 16.1], [-9.174, 0.559, 16.132], [-0.536, 0.56, 16.134], [-7.01, 1.872, 16.958], [-11.331, 1.872, 16.961], [-2.695, 1.872, 16.959], [-7.01, 4.473, 16.959], [-11.331, 4.47, 16.963], [-2.696, 4.474, 16.961], [-4.852, 1.873, 18.552], [-9.171, 1.873, 18.554], [-0.536, 1.872, 18.555], [-4.851, 4.476, 18.556], [-9.17, 4.472, 18.556], [-0.536, 4.475, 18.559], [-7.013, 0.561, 19.383], [-11.329, 0.56, 19.385], [-2.696, 0.563, 19.414], [-7.013, 3.175, 19.371], [-11.329, 3.174, 19.374], [-2.694, 3.176, 19.378]]}, "structure_relaxed_in_r2scan": {"lattice_angstrom": [[0.0, 5.226, 0.0], [-12.955, 0.0, 0.0], [0.544, -2.576, 38.306]], "species": ["Ir", "Ir", "Ir", "W", "W", "W", "Ir", "Ir", "Ir", "Ir", "Ir", "Ir", "Ir", "Ir", "Ir", "Ir", "Ir", "Ir", "Ir", "Ir", "Ir", "W", "W", "W", "Zn", "Zn", "O", "O", "O", "O", "Zn", "Zn", "O", "O", "Zn", "Zn", "Zn", "Zn", "O", "O", "Zn", "O", "O", "O", "O", "Zn", "Zn", "Zn", "O", "Zn", "O", "O", "Zn", "Zn", "Zn", "O", "O", "O", "O", "O", "Zn", "Zn", "Zn", "Zn", "Zn", "O", "Zn", "O", "Zn", "O", "Zn", "O", "Zn", "O", "Zn", "O", "Zn", "O", "Zn", "O", "Zn", "O", "Zn", "O", "Zn", "O", "Zn", "O", "Zn", "O", "Zn", "O", "Zn", "O", "Zn", "O", "Zn", "O", "Zn", "O", "Zn", "O", "Zn", "O", "Zn", "O", "Zn", "O", "Zn", "O", "Zn", "O", "Zn", "O", "Zn", "O", "Zn", "O", "Zn", "O", "Zn", "O", "Zn", "O", "Zn", "O", "Zn", "O", "Zn", "Zn", "Zn", "O", "O", "O", "O", "Zn", "O", "O", "Zn", "Zn", "Zn", "Zn", "O", "O", "Zn", "Zn", "O", "O", "O", "O", "Zn", "Zn", "W", "W", "W", "Ir", "Ir", "Ir", "Ir", "Ir", "Ir", "Ir", "Ir", "Ir", "Ir", "Ir", "Ir", "Ir", "Ir", "Ir", "W", "W", "W", "Ir", "Ir", "Ir", "Ir", "Ir", "Ir", "W", "W", "W", "Ir", "Ir", "Ir", "Ir", "Ir", "Ir", "Ir", "Ir", "Ir", "Ir", "Ir", "Ir", "W", "W", "W", "Ir", "Ir", "Ir"], "cartesian_positions_angstrom": [[-9.716, 3.141, -17.353], [-1.07, 3.146, -17.348], [-5.407, 3.146, -17.351], [-5.392, 0.533, -17.213], [-1.086, 0.533, -17.208], [-9.715, 0.529, -17.201], [-3.239, 4.454, -16.517], [-3.24, 1.847, -16.514], [-7.56, 4.453, -16.519], [-11.87, 4.453, -16.517], [-11.869, 1.837, -16.507], [-7.561, 1.837, -16.509], [-1.081, 1.829, -14.898], [-5.397, 1.828, -14.899], [-5.412, 4.471, -14.893], [-1.066, 4.47, -14.89], [-9.714, 4.437, -14.864], [-9.714, 1.829, -14.852], [-7.507, 3.152, -14.143], [-11.924, 3.151, -14.144], [-3.239, 3.19, -14.105], [-11.818, 0.497, -13.832], [-7.614, 0.498, -13.83], [-3.243, 0.568, -13.337], [-5.19, 2.941, -12.463], [-1.291, 2.934, -12.46], [-4.546, 0.656, -12.056], [-1.937, 0.66, -12.057], [-11.649, 0.558, -12.004], [-7.784, 0.559, -12.001], [-11.395, 2.698, -11.903], [-8.037, 2.7, -11.902], [-4.93, 3.223, -10.472], [-1.55, 3.223, -10.472], [-1.637, 5.192, -10.278], [-4.843, 5.192, -10.274], [-11.371, 5.16, -10.161], [-8.063, 5.161, -10.16], [-11.314, 3.185, -10.097], [-8.121, 3.186, -10.096], [-3.24, 2.596, -9.583], [-3.239, 0.63, -9.344], [-6.432, 0.595, -9.306], [-0.048, 0.595, -9.308], [-9.718, 0.557, -9.319], [-0.096, 2.567, -9.317], [-6.382, 2.568, -9.316], [-9.717, 2.518, -9.174], [-3.239, 3.218, -7.638], [-3.239, 5.202, -7.496], [-0.031, 3.221, -7.47], [-6.447, 3.221, -7.47], [-0.031, 5.199, -7.431], [-6.448, 5.199, -7.43], [-9.717, 5.187, -7.407], [-9.717, 3.217, -7.369], [-8.083, 0.615, -6.538], [-11.352, 0.615, -6.538], [-1.646, 0.623, -6.532], [-4.832, 0.623, -6.532], [-1.682, 2.602, -6.568], [-4.796, 2.602, -6.568], [-8.053, 2.594, -6.509], [-11.381, 2.594, -6.509], [-4.854, -0.002, -4.661], [-4.852, 3.241, -4.699], [-1.623, -0.001, -4.661], [-1.626, 3.241, -4.699], [-11.338, 0.002, -4.654], [-11.34, 3.251, -4.661], [-8.095, 0.002, -4.654], [-8.092, 3.251, -4.661], [-6.478, 2.62, -3.74], [-6.478, 0.64, -3.74], [-3.239, 2.62, -3.74], [-3.239, 0.64, -3.74], [0.0, 2.62, -3.74], [0.0, 0.64, -3.74], [-9.716, 2.62, -3.74], [-9.716, 0.64, -3.74], [-3.239, 0.008, -1.87], [-3.239, 3.253, -1.87], [0.0, 0.008, -1.87], [0.0, 3.253, -1.87], [-9.716, 0.008, -1.87], [-9.716, 3.253, -1.87], [-6.478, 0.008, -1.87], [-6.478, 3.253, -1.87], [-4.858, 2.62, -0.935], [-4.858, 0.64, -0.935], [-1.619, 2.62, -0.935], [-1.619, 0.64, -0.935], [-11.336, 2.62, -0.935], [-11.336, 0.64, -0.935], [-8.097, 2.62, -0.935], [-8.097, 0.64, -0.935], [-1.619, 0.008, 0.935], [-1.619, 3.253, 0.935], [-11.336, 0.008, 0.935], [-11.336, 3.253, 0.935], [-8.097, 0.008, 0.935], [-8.097, 3.253, 0.935], [-4.858, 0.008, 0.935], [-4.858, 3.253, 0.935], [-3.239, 2.62, 1.87], [-3.239, 0.64, 1.87], [0.0, 2.62, 1.87], [0.0, 0.64, 1.87], [-9.716, 2.62, 1.87], [-9.716, 0.64, 1.87], [-6.478, 2.62, 1.87], [-6.478, 0.64, 1.87], [0.0, 0.008, 3.74], [0.0, 3.253, 3.74], [-9.716, 0.008, 3.74], [-9.716, 3.253, 3.74], [-6.478, 0.008, 3.74], [-6.478, 3.253, 3.74], [-3.239, 0.008, 3.74], [-3.239, 3.253, 3.74], [-1.63, 2.612, 4.646], [-1.625, 0.634, 4.677], [-11.336, 2.612, 4.639], [-11.336, 0.646, 4.623], [-8.086, 2.611, 4.646], [-8.092, 0.633, 4.678], [-4.858, 2.605, 4.676], [-4.858, 0.616, 4.779], [-11.335, 5.162, 6.426], [-1.718, 5.21, 6.525], [-7.998, 5.21, 6.526], [-4.857, 3.267, 6.527], [-1.663, 3.238, 6.519], [-8.053, 3.238, 6.519], [-11.335, 3.202, 6.547], [-4.858, 5.24, 6.728], [0.014, 0.607, 7.316], [-9.73, 0.606, 7.318], [-9.676, 2.58, 7.386], [-0.039, 2.58, 7.384], [-3.263, 2.611, 7.48], [-6.452, 2.61, 7.476], [-6.534, 0.64, 7.662], [-3.181, 0.641, 7.661], [-0.076, 0.121, 9.12], [-9.641, 0.118, 9.122], [-9.398, 3.208, 9.222], [-0.312, 3.209, 9.22], [-3.55, 3.311, 9.262], [-6.159, 3.304, 9.259], [-2.932, 0.339, 9.654], [-6.783, 0.348, 9.657], [-4.858, 3.215, 10.545], [-9.229, 3.148, 11.052], [-0.482, 3.148, 11.05], [-4.854, 0.617, 11.315], [-9.122, 0.576, 11.361], [-0.586, 0.577, 11.361], [-11.333, 4.48, 12.068], [-11.333, 1.862, 12.08], [-2.681, 1.895, 12.105], [-7.026, 1.894, 12.104], [-2.697, 4.479, 12.109], [-7.009, 4.479, 12.108], [-9.177, 4.487, 13.721], [-0.532, 4.487, 13.723], [-4.853, 4.497, 13.726], [-0.532, 1.878, 13.734], [-9.177, 1.878, 13.732], [-4.853, 1.878, 13.73], [-11.332, 3.18, 14.417], [-2.701, 3.183, 14.425], [-7.006, 3.183, 14.42], [-7.023, 0.571, 14.562], [-2.685, 0.571, 14.564], [-11.331, 0.566, 14.568], [-4.853, 3.186, 16.117], [-9.175, 3.183, 16.117], [-0.534, 3.184, 16.123], [-4.853, 0.573, 16.098], [-9.173, 0.569, 16.127], [-0.536, 0.57, 16.131], [-7.013, 1.884, 16.965], [-11.332, 1.883, 16.969], [-2.695, 1.884, 16.966], [-7.013, 4.483, 16.964], [-11.332, 4.481, 16.968], [-2.695, 4.485, 16.966], [-4.854, 1.884, 18.553], [-9.172, 1.883, 18.551], [-0.536, 1.884, 18.555], [-4.854, 4.484, 18.553], [-9.172, 4.481, 18.552], [-0.536, 4.483, 18.556], [-7.013, 0.569, 19.389], [-11.33, 0.569, 19.394], [-2.696, 0.572, 19.421], [-7.015, 3.184, 19.396], [-11.328, 3.183, 19.403], [-2.695, 3.186, 19.403]]}}, {"contact_face": "(10-11)", "contact_strains_percent": [-0.2, -5.1], "area_angstrom2": 67.7, "formula": "Ir41O64W16Zn64", "electron_barrier_eV": -0.09, "hole_barrier_eV": 2.59, "interface_energy_J_per_m2": 2.23, "rough_electron_barriers_at_the_semiconductors_upper_and_lower_faces_from_the_field_in_its_middle_eV": [-0.17, -0.01], "k_mesh": [6, 2, 1], "largest_force_eV_per_angstrom": 0.079, "relaxation_settled": true, "thickest_mixed_layer_angstrom": 0.0, "contact_atoms": 57, "contact_atoms_over_3.6_angstrom_from_the_semiconductors": 34, "structure_from_the_learned_potential": {"lattice_angstrom": [[0.0, 5.226, 0.0], [-12.955, 0.0, 0.0], [-0.404, -2.351, 35.144]], "species": ["Ir", "Ir", "Ir", "Ir", "Ir", "Ir", "Ir", "Ir", "Ir", "Ir", "W", "Ir", "W", "W", "Ir", "W", "Zn", "Zn", "O", "Zn", "O", "O", "Zn", "O", "O", "O", "Zn", "Zn", "Zn", "O", "Zn", "O", "O", "O", "Zn", "Zn", "Zn", "O", "O", "Zn", "Zn", "O", "O", "O", "Zn", "O", "Zn", "Zn", "O", "O", "O", "O", "Zn", "Zn", "Zn", "Zn", "Zn", "O", "Zn", "O", "Zn", "O", "Zn", "O", "Zn", "O", "Zn", "O", "Zn", "O", "Zn", "O", "Zn", "O", "Zn", "O", "Zn", "O", "Zn", "O", "Zn", "O", "Zn", "O", "Zn", "O", "Zn", "O", "Zn", "O", "Zn", "O", "Zn", "O", "Zn", "O", "Zn", "O", "Zn", "O", "Zn", "O", "Zn", "O", "Zn", "O", "Zn", "O", "Zn", "O", "Zn", "O", "Zn", "O", "Zn", "O", "Zn", "O", "Zn", "O", "Zn", "Zn", "Zn", "O", "Zn", "O", "O", "O", "O", "O", "Zn", "Zn", "Zn", "O", "O", "Zn", "Zn", "Zn", "O", "O", "Zn", "Zn", "O", "O", "Ir", "W", "W", "Ir", "Ir", "W", "W", "Ir", "Ir", "Ir", "Ir", "Ir", "Ir", "Ir", "Ir", "Ir", "Ir", "Ir", "Ir", "W", "W", "W", "W", "Ir", "Ir", "Ir", "Ir", "Ir", "Ir", "Ir", "Ir", "Ir", "Ir", "Ir", "Ir", "W", "W", "W", "W", "Ir", "Ir"], "cartesian_positions_angstrom": [[-9.021, 2.742, -15.973], [-2.572, 2.743, -15.844], [-8.974, 0.117, -15.82], [-2.517, 0.166, -15.765], [-5.202, 0.328, -15.173], [-11.615, 5.195, -15.14], [-5.23, 2.937, -15.066], [-11.646, 2.574, -15.015], [-0.825, 3.916, -14.187], [-7.437, 1.724, -14.08], [-0.644, 1.174, -13.751], [-9.498, 3.818, -13.708], [-3.426, 4.198, -13.662], [-6.989, 4.475, -13.644], [-3.349, 1.613, -13.595], [-10.014, 1.191, -13.495], [-11.742, 3.428, -12.429], [-5.424, 2.39, -12.299], [-3.596, 5.168, -12.068], [-1.754, 2.874, -11.995], [-0.544, 1.046, -11.939], [-6.505, 4.601, -11.926], [-8.204, 2.6, -11.869], [-10.599, 0.962, -11.817], [-11.427, 3.372, -10.426], [-4.92, 2.996, -10.413], [-4.789, 5.0, -10.37], [-1.549, 0.103, -10.251], [-11.292, 0.094, -10.173], [-1.656, 3.349, -10.18], [-8.005, 5.086, -10.08], [-8.143, 3.138, -10.075], [-3.225, 0.58, -9.377], [-6.351, 0.506, -9.349], [-9.892, 2.595, -9.35], [-3.31, 2.548, -9.357], [-12.944, 2.677, -9.345], [-9.614, 0.614, -9.286], [-12.902, 0.7, -9.275], [-6.429, 2.48, -9.269], [-3.227, 5.2, -7.484], [-3.262, 3.216, -7.518], [-9.761, 3.221, -7.494], [-0.005, 3.261, -7.478], [-6.437, 5.17, -7.423], [-6.474, 3.192, -7.464], [-12.951, 5.238, -7.415], [-9.703, 5.198, -7.402], [-8.063, 0.608, -6.542], [-4.83, 0.609, -6.54], [-1.632, 0.635, -6.544], [-11.321, 0.634, -6.523], [-1.636, 2.617, -6.549], [-8.126, 2.591, -6.548], [-11.362, 2.612, -6.511], [-4.845, 2.586, -6.512], [-4.855, 0.001, -4.649], [-4.858, 3.247, -4.676], [-1.623, 0.005, -4.658], [-1.621, 3.248, -4.691], [-11.336, 0.003, -4.641], [-11.337, 3.253, -4.669], [-8.094, -0.004, -4.649], [-8.101, 3.24, -4.695], [-6.478, 2.62, -3.74], [-6.478, 0.64, -3.74], [-3.239, 2.62, -3.74], [-3.239, 0.64, -3.74], [0.0, 2.62, -3.74], [0.0, 0.64, -3.74], [-9.716, 2.62, -3.74], [-9.716, 0.64, -3.74], [-3.239, 0.008, -1.87], [-3.239, 3.253, -1.87], [0.0, 0.008, -1.87], [0.0, 3.253, -1.87], [-9.716, 0.008, -1.87], [-9.716, 3.253, -1.87], [-6.478, 0.008, -1.87], [-6.478, 3.253, -1.87], [-4.858, 2.62, -0.935], [-4.858, 0.64, -0.935], [-1.619, 2.62, -0.935], [-1.619, 0.64, -0.935], [-11.336, 2.62, -0.935], [-11.336, 0.64, -0.935], [-8.097, 2.62, -0.935], [-8.097, 0.64, -0.935], [-1.619, 0.008, 0.935], [-1.619, 3.253, 0.935], [-11.336, 0.008, 0.935], [-11.336, 3.253, 0.935], [-8.097, 0.008, 0.935], [-8.097, 3.253, 0.935], [-4.858, 0.008, 0.935], [-4.858, 3.253, 0.935], [-3.239, 2.62, 1.87], [-3.239, 0.64, 1.87], [0.0, 2.62, 1.87], [0.0, 0.64, 1.87], [-9.716, 2.62, 1.87], [-9.716, 0.64, 1.87], [-6.478, 2.62, 1.87], [-6.478, 0.64, 1.87], [0.0, 0.008, 3.74], [0.0, 3.253, 3.74], [-9.716, 0.008, 3.74], [-9.716, 3.253, 3.74], [-6.478, 0.008, 3.74], [-6.478, 3.253, 3.74], [-3.239, 0.008, 3.74], [-3.239, 3.253, 3.74], [-1.632, 2.6, 4.675], [-1.622, 0.617, 4.679], [-11.341, 2.591, 4.617], [-11.324, 0.614, 4.683], [-8.089, 2.635, 4.655], [-8.114, 0.654, 4.685], [-4.847, 2.651, 4.668], [-4.862, 0.678, 4.632], [-11.28, 5.097, 6.48], [-1.72, 5.148, 6.523], [-4.843, 0.142, 6.506], [-4.792, 3.388, 6.504], [-8.122, 0.058, 6.544], [-8.153, 3.31, 6.573], [-11.285, 3.128, 6.552], [-1.578, 3.169, 6.587], [-6.512, 0.942, 7.252], [-0.007, 0.437, 7.302], [-9.678, 2.411, 7.342], [0.021, 2.422, 7.379], [-6.426, 2.938, 7.413], [-3.247, 0.698, 7.453], [-9.754, 0.497, 7.599], [-3.247, 2.732, 7.624], [-12.715, 5.095, 9.082], [-6.488, 0.876, 9.14], [-6.41, 4.003, 9.15], [-12.114, 2.129, 9.214], [-3.388, 0.626, 9.432], [-9.839, 0.07, 9.583], [-1.695, 4.496, 9.605], [-8.392, 1.626, 9.685], [-3.256, 3.175, 10.131], [-5.488, 4.124, 10.759], [-11.87, 1.87, 10.998], [-5.129, 1.507, 11.11], [-11.618, 4.471, 11.172], [-7.922, 1.692, 11.478], [-1.368, 4.336, 11.508], [-1.35, 1.735, 11.797], [-7.888, 4.291, 11.84], [-9.962, 3.002, 12.651], [-3.388, 0.344, 12.758], [-9.907, 0.434, 12.745], [-3.436, 2.971, 12.81], [-12.568, 3.076, 13.307], [-6.059, 0.364, 13.31], [-12.562, 0.436, 13.377], [-6.066, 2.957, 13.235], [-1.695, 4.313, 14.46], [-8.159, 1.716, 14.404], [-1.729, 1.703, 14.418], [-8.176, 4.32, 14.4], [-4.347, 4.31, 14.943], [-10.815, 1.722, 14.935], [-4.364, 1.696, 14.988], [-10.835, 4.316, 14.973], [-6.437, 0.415, 16.045], [-12.914, 3.009, 16.067], [-6.436, 3.013, 16.046], [-12.904, 0.379, 16.075], [-2.587, 3.018, 16.647], [-9.079, 0.418, 16.57], [-2.591, 0.389, 16.636], [-9.062, 3.01, 16.605], [-4.687, 4.353, 17.674], [-11.169, 1.679, 17.686], [-4.69, 1.734, 17.79], [-11.156, 4.29, 17.784], [-7.337, 4.359, 18.25], [-0.853, 1.67, 18.248], [-7.301, 1.745, 18.249], [-0.819, 4.289, 18.296]]}, "structure_relaxed_in_r2scan": {"lattice_angstrom": [[0.0, 5.226, 0.0], [-12.955, 0.0, 0.0], [-0.366, -2.345, 35.152]], "species": ["Ir", "Ir", "Ir", "Ir", "Ir", "Ir", "Ir", "Ir", "Ir", "Ir", "W", "Ir", "W", "W", "Ir", "W", "Zn", "Zn", "O", "Zn", "O", "O", "Zn", "O", "O", "O", "Zn", "Zn", "Zn", "O", "Zn", "O", "O", "O", "Zn", "Zn", "Zn", "O", "O", "Zn", "Zn", "O", "O", "O", "Zn", "O", "Zn", "Zn", "O", "O", "O", "O", "Zn", "Zn", "Zn", "Zn", "Zn", "O", "Zn", "O", "Zn", "O", "Zn", "O", "Zn", "O", "Zn", "O", "Zn", "O", "Zn", "O", "Zn", "O", "Zn", "O", "Zn", "O", "Zn", "O", "Zn", "O", "Zn", "O", "Zn", "O", "Zn", "O", "Zn", "O", "Zn", "O", "Zn", "O", "Zn", "O", "Zn", "O", "Zn", "O", "Zn", "O", "Zn", "O", "Zn", "O", "Zn", "O", "Zn", "O", "Zn", "O", "Zn", "O", "Zn", "O", "Zn", "O", "Zn", "O", "Zn", "Zn", "Zn", "O", "Zn", "O", "O", "O", "O", "O", "Zn", "Zn", "Zn", "O", "O", "Zn", "Zn", "Zn", "O", "O", "Zn", "Zn", "O", "O", "Ir", "W", "W", "Ir", "Ir", "W", "W", "Ir", "Ir", "Ir", "Ir", "Ir", "Ir", "Ir", "Ir", "Ir", "Ir", "Ir", "Ir", "W", "W", "W", "W", "Ir", "Ir", "Ir", "Ir", "Ir", "Ir", "Ir", "Ir", "Ir", "Ir", "Ir", "Ir", "W", "W", "W", "W", "Ir", "Ir"], "cartesian_positions_angstrom": [[-9.026, 2.745, -16.001], [-2.596, 2.736, -15.843], [-8.979, 0.127, -15.824], [-2.516, 0.168, -15.744], [-5.203, 0.339, -15.187], [-11.601, 5.2, -15.118], [-5.238, 2.969, -15.022], [-11.62, 2.562, -15.029], [-0.812, 3.888, -14.223], [-7.434, 1.723, -14.101], [-0.656, 1.206, -13.776], [-9.478, 3.837, -13.735], [-3.392, 4.192, -13.648], [-7.007, 4.501, -13.625], [-3.359, 1.594, -13.585], [-10.002, 1.182, -13.492], [-11.657, 3.441, -12.435], [-5.436, 2.401, -12.292], [-3.629, 5.162, -12.071], [-1.72, 2.897, -11.998], [-0.577, 1.046, -11.964], [-6.489, 4.594, -11.926], [-8.26, 2.657, -11.871], [-10.624, 1.057, -11.812], [-11.436, 3.408, -10.387], [-4.931, 3.01, -10.388], [-4.799, 5.01, -10.395], [-1.539, 0.117, -10.299], [-11.29, 0.128, -10.221], [-1.652, 3.362, -10.17], [-8.014, 5.1, -10.085], [-8.139, 3.157, -10.05], [-3.214, 0.589, -9.393], [-6.351, 0.517, -9.348], [-9.897, 2.62, -9.36], [-3.308, 2.557, -9.382], [-12.946, 2.695, -9.339], [-9.617, 0.638, -9.284], [-12.902, 0.719, -9.282], [-6.44, 2.491, -9.267], [-3.221, 5.206, -7.516], [-3.263, 3.222, -7.516], [-9.761, 3.234, -7.477], [-0.008, 3.272, -7.455], [-6.433, 5.176, -7.439], [-6.471, 3.2, -7.443], [-12.95, 5.248, -7.441], [-9.706, 5.211, -7.422], [-8.061, 0.612, -6.541], [-4.822, 0.609, -6.54], [-1.632, 0.638, -6.543], [-11.323, 0.64, -6.519], [-1.641, 2.62, -6.557], [-8.127, 2.595, -6.555], [-11.362, 2.617, -6.515], [-4.84, 2.587, -6.519], [-4.854, 0.001, -4.664], [-4.857, 3.247, -4.668], [-1.622, 0.006, -4.673], [-1.622, 3.249, -4.683], [-11.336, 0.004, -4.654], [-11.337, 3.255, -4.657], [-8.094, -0.003, -4.663], [-8.101, 3.241, -4.685], [-6.478, 2.62, -3.74], [-6.478, 0.64, -3.74], [-3.239, 2.62, -3.74], [-3.239, 0.64, -3.74], [0.0, 2.62, -3.74], [0.0, 0.64, -3.74], [-9.716, 2.62, -3.74], [-9.716, 0.64, -3.74], [-3.239, 0.008, -1.87], [-3.239, 3.253, -1.87], [0.0, 0.008, -1.87], [0.0, 3.253, -1.87], [-9.716, 0.008, -1.87], [-9.716, 3.253, -1.87], [-6.478, 0.008, -1.87], [-6.478, 3.253, -1.87], [-4.858, 2.62, -0.935], [-4.858, 0.64, -0.935], [-1.619, 2.62, -0.935], [-1.619, 0.64, -0.935], [-11.336, 2.62, -0.935], [-11.336, 0.64, -0.935], [-8.097, 2.62, -0.935], [-8.097, 0.64, -0.935], [-1.619, 0.008, 0.935], [-1.619, 3.253, 0.935], [-11.336, 0.008, 0.935], [-11.336, 3.253, 0.935], [-8.097, 0.008, 0.935], [-8.097, 3.253, 0.935], [-4.858, 0.008, 0.935], [-4.858, 3.253, 0.935], [-3.239, 2.62, 1.87], [-3.239, 0.64, 1.87], [0.0, 2.62, 1.87], [0.0, 0.64, 1.87], [-9.716, 2.62, 1.87], [-9.716, 0.64, 1.87], [-6.478, 2.62, 1.87], [-6.478, 0.64, 1.87], [0.0, 0.008, 3.74], [0.0, 3.253, 3.74], [-9.716, 0.008, 3.74], [-9.716, 3.253, 3.74], [-6.478, 0.008, 3.74], [-6.478, 3.253, 3.74], [-3.239, 0.008, 3.74], [-3.239, 3.253, 3.74], [-1.632, 2.598, 4.693], [-1.622, 0.619, 4.663], [-11.344, 2.594, 4.629], [-11.324, 0.62, 4.664], [-8.084, 2.64, 4.674], [-8.112, 0.66, 4.675], [-4.848, 2.65, 4.686], [-4.865, 0.68, 4.621], [-11.315, 5.109, 6.475], [-1.736, 5.148, 6.525], [-4.868, 0.141, 6.51], [-4.827, 3.388, 6.508], [-8.121, 0.071, 6.549], [-8.151, 3.32, 6.584], [-11.312, 3.142, 6.546], [-1.585, 3.168, 6.591], [-6.52, 0.947, 7.284], [-0.029, 0.441, 7.304], [-9.7, 2.45, 7.338], [0.005, 2.427, 7.428], [-6.434, 2.94, 7.487], [-3.267, 0.712, 7.416], [-9.771, 0.533, 7.542], [-3.27, 2.747, 7.63], [-12.753, 5.097, 9.103], [-6.497, 0.807, 9.177], [-6.43, 3.981, 9.212], [-12.11, 2.083, 9.221], [-3.428, 0.652, 9.399], [-9.97, 0.074, 9.492], [-1.756, 4.561, 9.62], [-8.437, 1.532, 9.724], [-3.241, 3.153, 10.133], [-5.451, 4.123, 10.817], [-11.88, 1.874, 11.029], [-5.13, 1.505, 11.12], [-11.624, 4.464, 11.18], [-7.916, 1.677, 11.478], [-1.389, 4.357, 11.517], [-1.339, 1.749, 11.83], [-7.849, 4.274, 11.875], [-9.948, 3.005, 12.676], [-3.376, 0.365, 12.778], [-9.88, 0.437, 12.729], [-3.414, 2.993, 12.809], [-12.532, 3.075, 13.326], [-6.042, 0.369, 13.327], [-12.539, 0.444, 13.382], [-6.021, 2.966, 13.253], [-1.683, 4.316, 14.462], [-8.139, 1.725, 14.398], [-1.703, 1.704, 14.424], [-8.148, 4.326, 14.415], [-4.324, 4.318, 14.942], [-10.778, 1.721, 14.917], [-4.354, 1.715, 15.033], [-10.83, 4.32, 15.015], [-6.416, 0.425, 16.063], [-12.898, 3.005, 16.07], [-6.414, 3.025, 16.057], [-12.892, 0.378, 16.081], [-2.542, 3.018, 16.665], [-9.042, 0.424, 16.559], [-2.55, 0.394, 16.642], [-9.014, 3.023, 16.607], [-4.643, 4.358, 17.64], [-11.134, 1.682, 17.664], [-4.66, 1.73, 17.817], [-11.122, 4.298, 17.801], [-7.302, 4.372, 18.286], [-0.817, 1.674, 18.263], [-7.271, 1.768, 18.25], [-0.789, 4.286, 18.306]]}}, {"contact_face": "(0001)", "contact_strains_percent": [1.8, -5.1], "area_angstrom2": 50.8, "formula": "Ir36O54W12Zn54", "electron_barrier_eV": 0.03, "hole_barrier_eV": 2.46, "interface_energy_J_per_m2": 2.37, "rough_electron_barriers_at_the_semiconductors_upper_and_lower_faces_from_the_field_in_its_middle_eV": [0.16, -0.09], "k_mesh": [6, 4, 1], "largest_force_eV_per_angstrom": 0.076, "relaxation_settled": true, "thickest_mixed_layer_angstrom": 0.0, "contact_atoms": 48, "contact_atoms_over_3.6_angstrom_from_the_semiconductors": 32, "structure_from_the_learned_potential": {"lattice_angstrom": [[0.0, 5.226, 0.0], [-9.716, 0.0, 0.0], [-0.983, 0.04, 39.357]], "species": ["Ir", "Ir", "Ir", "W", "W", "Ir", "Ir", "Ir", "Ir", "Ir", "Ir", "Ir", "Ir", "Ir", "W", "W", "O", "O", "Zn", "Zn", "Zn", "O", "Zn", "Zn", "O", "O", "Zn", "O", "O", "Zn", "O", "O", "Zn", "Zn", "O", "Zn", "Zn", "Zn", "O", "O", "O", "O", "O", "Zn", "Zn", "Zn", "Zn", "O", "Zn", "O", "Zn", "O", "Zn", "O", "Zn", "O", "Zn", "O", "Zn", "O", "Zn", "O", "Zn", "O", "Zn", "O", "Zn", "O", "Zn", "O", "Zn", "O", "Zn", "O", "Zn", "O", "Zn", "O", "Zn", "O", "Zn", "O", "Zn", "O", "Zn", "O", "Zn", "O", "Zn", "O", "Zn", "O", "Zn", "O", "Zn", "Zn", "Zn", "O", "O", "O", "O", "Zn", "O", "Zn", "O", "Zn", "Zn", "Zn", "O", "O", "Zn", "O", "Zn", "O", "O", "O", "Zn", "Zn", "O", "Zn", "Zn", "Zn", "O", "O", "W", "W", "Ir", "Ir", "Ir", "Ir", "Ir", "Ir", "Ir", "W", "Ir", "Ir", "Ir", "Ir", "W", "Ir", "Ir", "Ir", "Ir", "Ir", "Ir", "Ir", "W", "W", "Ir", "Ir", "Ir", "Ir", "Ir", "Ir", "W", "W"], "cartesian_positions_angstrom": [[-5.86, 3.101, -16.431], [-8.352, 4.365, -16.381], [-1.108, 3.115, -16.357], [-8.317, 1.764, -16.334], [-3.47, 4.396, -16.314], [-3.494, 1.769, -16.281], [-5.981, 0.47, -16.258], [-0.987, 0.501, -16.219], [-7.329, 2.984, -14.256], [-5.019, 4.335, -14.19], [-0.106, 2.038, -14.168], [-2.649, 0.491, -14.145], [-7.664, 0.364, -14.099], [-2.69, 3.104, -14.076], [-5.215, 1.643, -13.738], [-0.403, 4.636, -13.556], [-8.69, 5.058, -12.244], [-1.622, 0.19, -12.122], [-8.426, 2.66, -12.071], [-1.478, 2.274, -12.001], [-4.096, 3.332, -11.97], [-5.115, 1.334, -11.941], [-8.162, 5.114, -10.301], [-4.899, 0.19, -10.298], [-8.112, 3.101, -10.254], [-1.589, 3.053, -10.218], [-1.659, 5.035, -10.177], [-4.756, 3.442, -10.178], [-6.578, 0.623, -9.411], [-6.411, 2.618, -9.41], [-3.246, 0.617, -9.342], [-0.033, 0.498, -9.331], [-9.688, 2.466, -9.231], [-3.226, 2.579, -9.224], [-6.468, 3.225, -7.536], [-6.495, 5.208, -7.506], [-3.258, 5.21, -7.436], [-9.718, 5.168, -7.415], [-9.706, 3.193, -7.438], [-3.23, 3.236, -7.412], [-4.891, 0.625, -6.565], [-1.627, 0.606, -6.538], [-8.092, 0.608, -6.549], [-8.055, 2.589, -6.528], [-4.884, 2.608, -6.521], [-1.611, 2.583, -6.489], [-4.862, 0.011, -4.663], [-4.861, 3.255, -4.681], [-1.62, 0.001, -4.643], [-1.618, 3.252, -4.662], [-8.095, 0.001, -4.653], [-8.092, 3.246, -4.688], [-6.478, 2.62, -3.74], [-6.478, 0.64, -3.74], [-3.239, 2.62, -3.74], [-3.239, 0.64, -3.74], [0.0, 2.62, -3.74], [0.0, 0.64, -3.74], [-3.239, 0.008, -1.87], [-3.239, 3.253, -1.87], [0.0, 0.008, -1.87], [0.0, 3.253, -1.87], [-6.478, 0.008, -1.87], [-6.478, 3.253, -1.87], [-4.858, 2.62, -0.935], [-4.858, 0.64, -0.935], [-1.619, 2.62, -0.935], [-1.619, 0.64, -0.935], [-8.097, 2.62, -0.935], [-8.097, 0.64, -0.935], [-1.619, 0.008, 0.935], [-1.619, 3.253, 0.935], [-8.097, 0.008, 0.935], [-8.097, 3.253, 0.935], [-4.858, 0.008, 0.935], [-4.858, 3.253, 0.935], [-3.239, 2.62, 1.87], [-3.239, 0.64, 1.87], [0.0, 2.62, 1.87], [0.0, 0.64, 1.87], [-6.478, 2.62, 1.87], [-6.478, 0.64, 1.87], [0.0, 0.008, 3.74], [0.0, 3.253, 3.74], [-6.478, 0.008, 3.74], [-6.478, 3.253, 3.74], [-3.239, 0.008, 3.74], [-3.239, 3.253, 3.74], [-1.622, 2.615, 4.649], [-1.622, 0.638, 4.672], [-8.094, 2.62, 4.661], [-8.096, 0.642, 4.664], [-4.859, 2.628, 4.671], [-4.855, 0.646, 4.676], [-8.088, 5.208, 6.502], [-4.824, 5.234, 6.524], [-1.655, 5.219, 6.521], [-1.637, 3.239, 6.525], [-4.864, 3.251, 6.562], [-8.08, 3.228, 6.556], [-0.003, 0.603, 7.42], [-0.019, 2.58, 7.407], [-6.469, 0.633, 7.432], [-3.241, 2.622, 7.488], [-3.236, 0.638, 7.516], [-6.464, 2.61, 7.497], [-0.028, 5.114, 9.221], [-6.42, 5.193, 9.243], [-0.032, 3.151, 9.299], [-3.206, 3.289, 9.34], [-3.24, 5.266, 9.402], [-6.502, 3.219, 9.438], [-8.156, 2.438, 10.157], [-8.079, 0.436, 10.154], [-4.898, 0.853, 10.189], [-1.556, 0.553, 10.276], [-1.62, 2.522, 10.322], [-4.783, 2.846, 10.366], [-9.103, 2.134, 11.938], [-5.467, 0.732, 11.997], [-8.106, 5.09, 11.991], [-1.218, 5.015, 12.019], [-4.578, 3.987, 12.05], [-1.962, 3.226, 12.06], [-9.206, 1.896, 13.701], [-4.432, 4.303, 13.842], [-1.979, 3.041, 14.066], [-6.874, 0.471, 14.097], [-9.395, 4.499, 14.167], [-6.938, 3.072, 14.223], [-4.552, 1.734, 14.243], [-2.153, 0.454, 14.257], [-3.598, 3.112, 16.314], [-1.235, 4.417, 16.322], [-8.516, 3.15, 16.351], [-1.203, 1.814, 16.372], [-6.047, 4.434, 16.374], [-8.466, 0.518, 16.369], [-6.093, 1.819, 16.355], [-3.647, 0.514, 16.439], [-2.027, 0.522, 18.594], [-6.892, 3.136, 18.582], [-9.318, 4.43, 18.568], [-4.456, 1.835, 18.591], [-2.037, 3.115, 18.586], [-6.896, 0.504, 18.578], [-4.451, 4.431, 18.587], [-9.316, 1.822, 18.56], [-3.621, 0.523, 20.829], [-8.491, 3.134, 20.786], [-3.648, 3.115, 20.82], [-8.494, 0.503, 20.792], [-6.067, 4.462, 20.798], [-1.227, 1.817, 20.826], [-1.222, 4.439, 20.826], [-6.068, 1.817, 20.808]]}, "structure_relaxed_in_r2scan": {"lattice_angstrom": [[0.0, 5.226, 0.0], [-9.716, 0.0, 0.0], [-0.965, 0.048, 39.317]], "species": ["Ir", "Ir", "Ir", "W", "W", "Ir", "Ir", "Ir", "Ir", "Ir", "Ir", "Ir", "Ir", "Ir", "W", "W", "O", "O", "Zn", "Zn", "Zn", "O", "Zn", "Zn", "O", "O", "Zn", "O", "O", "Zn", "O", "O", "Zn", "Zn", "O", "Zn", "Zn", "Zn", "O", "O", "O", "O", "O", "Zn", "Zn", "Zn", "Zn", "O", "Zn", "O", "Zn", "O", "Zn", "O", "Zn", "O", "Zn", "O", "Zn", "O", "Zn", "O", "Zn", "O", "Zn", "O", "Zn", "O", "Zn", "O", "Zn", "O", "Zn", "O", "Zn", "O", "Zn", "O", "Zn", "O", "Zn", "O", "Zn", "O", "Zn", "O", "Zn", "O", "Zn", "O", "Zn", "O", "Zn", "O", "Zn", "Zn", "Zn", "O", "O", "O", "O", "Zn", "O", "Zn", "O", "Zn", "Zn", "Zn", "O", "O", "Zn", "O", "Zn", "O", "O", "O", "Zn", "Zn", "O", "Zn", "Zn", "Zn", "O", "O", "W", "W", "Ir", "Ir", "Ir", "Ir", "Ir", "Ir", "Ir", "W", "Ir", "Ir", "Ir", "Ir", "W", "Ir", "Ir", "Ir", "Ir", "Ir", "Ir", "Ir", "W", "W", "Ir", "Ir", "Ir", "Ir", "Ir", "Ir", "W", "W"], "cartesian_positions_angstrom": [[-5.895, 3.088, -16.437], [-8.349, 4.356, -16.414], [-1.092, 3.101, -16.377], [-8.318, 1.748, -16.302], [-3.478, 4.386, -16.295], [-3.504, 1.777, -16.311], [-5.964, 0.46, -16.273], [-1.0, 0.485, -16.213], [-7.351, 2.982, -14.238], [-5.042, 4.304, -14.2], [-0.111, 2.043, -14.174], [-2.695, 0.474, -14.176], [-7.641, 0.358, -14.129], [-2.67, 3.086, -14.102], [-5.265, 1.636, -13.734], [-0.426, 4.655, -13.564], [-8.676, 5.047, -12.242], [-1.61, 0.199, -12.12], [-8.458, 2.742, -12.062], [-1.49, 2.284, -12.0], [-4.124, 3.364, -12.005], [-5.105, 1.37, -11.939], [-8.159, 5.157, -10.335], [-4.896, 0.219, -10.321], [-8.111, 3.14, -10.225], [-1.577, 3.072, -10.188], [-1.642, 5.048, -10.204], [-4.744, 3.477, -10.175], [-6.573, 0.652, -9.411], [-6.4, 2.646, -9.435], [-3.236, 0.637, -9.347], [-0.024, 0.52, -9.319], [-9.682, 2.486, -9.227], [-3.221, 2.602, -9.24], [-6.462, 3.238, -7.531], [-6.493, 5.221, -7.531], [-3.254, 5.221, -7.464], [-9.713, 5.178, -7.431], [-9.702, 3.204, -7.415], [-3.228, 3.247, -7.405], [-4.886, 0.632, -6.566], [-1.626, 0.613, -6.537], [-8.085, 0.616, -6.545], [-8.047, 2.596, -6.537], [-4.88, 2.616, -6.533], [-1.611, 2.588, -6.496], [-4.862, 0.011, -4.68], [-4.861, 3.255, -4.674], [-1.621, 0.002, -4.658], [-1.618, 3.252, -4.652], [-8.094, 0.001, -4.667], [-8.091, 3.246, -4.678], [-6.478, 2.62, -3.74], [-6.478, 0.64, -3.74], [-3.239, 2.62, -3.74], [-3.239, 0.64, -3.74], [0.0, 2.62, -3.74], [0.0, 0.64, -3.74], [-3.239, 0.008, -1.87], [-3.239, 3.253, -1.87], [0.0, 0.008, -1.87], [0.0, 3.253, -1.87], [-6.478, 0.008, -1.87], [-6.478, 3.253, -1.87], [-4.858, 2.62, -0.935], [-4.858, 0.64, -0.935], [-1.619, 2.62, -0.935], [-1.619, 0.64, -0.935], [-8.097, 2.62, -0.935], [-8.097, 0.64, -0.935], [-1.619, 0.008, 0.935], [-1.619, 3.253, 0.935], [-8.097, 0.008, 0.935], [-8.097, 3.253, 0.935], [-4.858, 0.008, 0.935], [-4.858, 3.253, 0.935], [-3.239, 2.62, 1.87], [-3.239, 0.64, 1.87], [0.0, 2.62, 1.87], [0.0, 0.64, 1.87], [-6.478, 2.62, 1.87], [-6.478, 0.64, 1.87], [0.0, 0.008, 3.74], [0.0, 3.253, 3.74], [-6.478, 0.008, 3.74], [-6.478, 3.253, 3.74], [-3.239, 0.008, 3.74], [-3.239, 3.253, 3.74], [-1.623, 2.614, 4.663], [-1.623, 0.636, 4.666], [-8.093, 2.621, 4.679], [-8.096, 0.641, 4.658], [-4.86, 2.627, 4.687], [-4.855, 0.645, 4.668], [-8.084, 5.213, 6.513], [-4.828, 5.239, 6.534], [-1.661, 5.221, 6.532], [-1.64, 3.243, 6.526], [-4.87, 3.257, 6.563], [-8.078, 3.233, 6.56], [-0.006, 0.608, 7.403], [-0.02, 2.583, 7.422], [-6.467, 0.644, 7.43], [-3.246, 2.629, 7.507], [-3.242, 0.647, 7.51], [-6.463, 2.621, 7.534], [-0.029, 5.124, 9.223], [-6.413, 5.215, 9.262], [-0.031, 3.16, 9.3], [-3.213, 3.308, 9.338], [-3.257, 5.281, 9.424], [-6.5, 3.241, 9.457], [-8.157, 2.461, 10.191], [-8.084, 0.472, 10.124], [-4.906, 0.89, 10.203], [-1.559, 0.56, 10.252], [-1.615, 2.52, 10.339], [-4.769, 2.878, 10.419], [-9.094, 2.115, 11.968], [-5.491, 0.733, 12.024], [-8.156, 5.105, 11.972], [-1.267, 4.992, 12.015], [-4.622, 4.037, 12.073], [-2.009, 3.211, 12.044], [-9.218, 1.889, 13.729], [-4.348, 4.327, 13.868], [-2.009, 3.058, 14.096], [-6.926, 0.504, 14.109], [-9.379, 4.488, 14.169], [-6.892, 3.092, 14.2], [-4.541, 1.738, 14.231], [-2.119, 0.476, 14.232], [-3.604, 3.112, 16.313], [-1.228, 4.416, 16.285], [-8.492, 3.14, 16.32], [-1.186, 1.812, 16.381], [-6.029, 4.433, 16.365], [-8.475, 0.513, 16.381], [-6.09, 1.81, 16.3], [-3.612, 0.51, 16.423], [-2.025, 0.518, 18.579], [-6.89, 3.127, 18.563], [-9.307, 4.414, 18.538], [-4.443, 1.824, 18.559], [-2.036, 3.11, 18.573], [-6.884, 0.498, 18.553], [-4.445, 4.424, 18.545], [-9.31, 1.811, 18.524], [-3.606, 0.52, 20.788], [-8.472, 3.127, 20.744], [-3.634, 3.112, 20.78], [-8.476, 0.498, 20.743], [-6.058, 4.45, 20.756], [-1.21, 1.81, 20.79], [-1.202, 4.432, 20.806], [-6.049, 1.812, 20.792]]}}], "notes_on_the_results": {"notes": ["at electron barriers under 0.37 eV the Fermi level is inside r²SCAN's own conduction band, whose electrons may hold the barrier up", "the search could add or remove atoms at the chemical potentials given, as if from a reservoir, and the interface energy includes what that gained; had the two crystals been their only source, with pure elements left over, the same cells would give 2.18 J/m², or less if those elements reacted in turn"]}, "run_times": ["structure search with the learned potential PET-MAD, 3 runs (156 to 200 atoms): 711 to 1,051 s each on 16 vCPUs (AMD EPYC).", "r²SCAN relaxation in our DFT code, 3 runs (156 to 200 atoms): 421 to 558 s each on 16 vCPUs (AMD EPYC).", "r²SCAN single point in our DFT code (200 atoms): 1,082 s on 16 vCPUs (AMD EPYC).", "r²SCAN single point in our DFT code, 2 runs (156 to 185 atoms): 261 to 305 s each on 16 vCPUs (AMD EPYC)."]}